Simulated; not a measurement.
{"formula": "Sr3GaP3", "space_group": "Cmce", "property": "Seebeck coefficient against doping and temperature", "of": {"carriers": "electrons"}, "method": {"name": "Boltzmann equation at a constant relaxation time, on HSE06's bands with spin–orbit coupling, as our own script fitted them to its levels and r²SCAN's", "program": "The DFT code and BoltzTraP2 26.3.1", "known_error": "In our only tests with gaps over 1 eV in r²SCAN, on three oxides and TiCoSb, whose gaps reach 2.2 eV, it fell short of all 14 measured coefficients, typically by a third. Our checks add no k-points between the lines that a note describes, so a value can occasionally be off by several times what they show, above all where many bands cross near an edge, as in a supercell."}, "notes": ["Each mass is that of one parabolic band with as many electrons and the same conductivity or Seebeck coefficient.", "The values without an axis are for grains of all orientations side by side.", "While one sign of carrier conducts, the coefficient depends on how the relaxation time changes with energy, and not on its length. The second set of values has scattering in proportion to the density of states, which in doped crystals missed measurements by more, nearly always falling short, and sometimes had the wrong sign.", "Doping only moves the Fermi level in the static crystal's bands, which is crude at 10²¹ per cm³. Phonon drag and polarons are left out, and whether the crystal can be so doped or so heated isn't calculated."], "caution": "The crystal's structure or ground state is in some doubt; see the notes after the results.", "structure": {"cell": {"a": 18.733, "b": 6.382, "c": 12.385}, "sites": [["Sr", "8f", 0, 0.1781, 0.1492], ["Sr", "16g", 0.1764, 0.1901, 0.8692], ["Ga", "8d", 0.4138, 0, 0], ["P", "8f", 0, 0.2042, 0.3983], ["P", "16g", 0.1588, 0.2044, 0.6199]], "relaxed_in": "r²SCAN+rVV10", "starting_structure": "a measured one from the Crystallography Open Database"}, "values": {"net_doping_per_cm3": [1e+18, 1e+19, 1e+20, 1e+21], "seebeck_coefficient_microvolt_per_K": {"300 K": [-409, -218, -73, -32], "600 K": [-505, -310, -138, -59], "900 K": [-570, -374, -194, -81]}, "seebeck_coefficient_with_scattering_by_density_of_states_microvolt_per_K": {"300 K": [-359, -172, -38, -11], "600 K": [-445, -251, -79, -17], "900 K": [-497, -301, -118, -24]}, "seebeck_coefficient_by_axis_microvolt_per_K": {"a": {"300 K": [-408, -217, -67, -41], "600 K": [-495, -299, -121, -63], "900 K": [-552, -355, -172, -78]}, "b": {"300 K": [-412, -222, -77, -28], "600 K": [-511, -316, -144, -59], "900 K": [-576, -380, -199, -87]}, "c": {"300 K": [-407, -217, -74, -33], "600 K": [-506, -312, -143, -58], "900 K": [-576, -380, -201, -77]}}, "conductivity_over_relaxation_time_1e18_per_ohm_m_s": {"300 K": [0.052, 0.52, 4.6, 31], "600 K": [0.048, 0.47, 4.3, 30], "900 K": [0.043, 0.43, 4.0, 29]}, "conductivity_over_relaxation_time_by_axis_1e18_per_ohm_m_s": {"a": {"300 K": [0.042, 0.41, 3.6, 16], "600 K": [0.037, 0.36, 3.1, 16], "900 K": [0.031, 0.3, 2.7, 16]}, "b": {"300 K": [0.051, 0.51, 4.8, 32], "600 K": [0.048, 0.48, 4.6, 32], "900 K": [0.045, 0.45, 4.3, 32]}, "c": {"300 K": [0.064, 0.63, 5.6, 43], "600 K": [0.058, 0.58, 5.3, 42], "900 K": [0.053, 0.53, 5.0, 40]}}, "undoped_seebeck_coefficient_microvolt_per_K": {"600 K": -332, "900 K": -289}, "undoped_seebeck_coefficient_with_scattering_by_density_of_states_microvolt_per_K": {"600 K": -875, "900 K": -656}, "undoped_seebeck_coefficient_by_axis_microvolt_per_K": {"a": {"600 K": -494, "900 K": -324}, "b": {"600 K": -395, "900 K": -280}, "c": {"600 K": -201, "900 K": -278}}, "undoped_conductivity_over_relaxation_time_1e18_per_ohm_m_s": {"600 K": 6.7e-06, "900 K": 0.0011}, "undoped_conductivity_over_relaxation_time_by_axis_1e18_per_ohm_m_s": {"a": {"600 K": 4.7e-06, "900 K": 0.00076}, "b": {"600 K": 6.5e-06, "900 K": 0.0012}, "c": {"600 K": 8.9e-06, "900 K": 0.0014}}, "undoped_carriers_of_each_sign_per_cm3": {"600 K": 91000000000000.0, "900 K": 1.7e+16}, "fermi_level_above_the_conduction_band_bottom_eV": {"300 K": [-0.06, 0.01, 0.14, 0.45], "600 K": [-0.17, -0.05, 0.11, 0.44], "900 K": [-0.32, -0.14, 0.07, 0.42]}, "conductivity_mass_in_electron_masses": {"300 K": [0.54, 0.55, 0.61, 0.92], "600 K": [0.59, 0.6, 0.65, 0.93], "900 K": [0.66, 0.66, 0.71, 0.97]}, "seebeck_mass_in_electron_masses": {"300 K": [0.52, 0.52, 0.54, 1.1], "600 K": [0.55, 0.55, 0.59, 1.0], "900 K": [0.61, 0.61, 0.65, 0.93]}, "highest_power_factor_over_relaxation_time_1e10_W_per_m_K2_s": {"300 K": 3.2, "600 K": 11, "900 K": 20}, "doping_at_that_power_factor_per_cm3": {"300 K": 1e+21, "600 K": 9e+20, "900 K": 7e+20}, "seebeck_coefficient_at_that_power_factor_microvolt_per_K": {"300 K": -33, "600 K": -64, "900 K": -97}, "with_a_coefficient_of_at_least_100_microvolt_per_K": {"highest_power_factor_over_relaxation_time_1e10_W_per_m_K2_s": {"300 K": 2.9, "600 K": 8.5, "900 K": 20}, "doping_at_that_power_factor_per_cm3": {"300 K": 3e+19, "600 K": 2e+20, "900 K": 6e+20}, "seebeck_coefficient_at_that_power_factor_microvolt_per_K": {"300 K": -131, "600 K": -100, "900 K": -101}}, "gap_of_these_bands_eV": 1.37}, "ground_state": {"method": "r²SCAN+rVV10", "program": "dft", "energy_above_hull_meV_per_atom": 0, "magnetic_order": "none"}, "notes_on_the_results": {"notes": ["The bands are r²SCAN's, corrected by a fit to HSE06's own levels at 34 k-points. Near the edges the fit misses a point that is left out of it by about 4 meV, on average.", "The bands have a gap of 1.37 eV, against a gap of 1.00 eV in r²SCAN with spin–orbit coupling.", "The sums count the calculated bands' states within 1.2 eV of the band edges, with BoltzTraP2's limit on the Fermi function's argument (fd._FD_XMAX) set to 60. For the second set, our script finds the mean squared velocity at each energy in bins of 0.005 meV, on up to eight randomly shifted k-meshes.", "BoltzTraP2 interpolated the bands from 405 k-points that symmetry leaves distinct, and misses further points near the edges by about 2 meV. The crystal's lattice planes lie up to 12.4 Å apart, so each k-point near a band edge was put on a line of 16 across the zone, at right angles to those planes. As a check, the sums were repeated with lines of half as many, and with a Fourier series that is smoother from one line to the next, each time with other random shifts. That changes the given tables of Seebeck coefficients and conductivities by 3% or less, with a coefficient's size taken as at least 86 μV/K and at most 500.", "The undoped values hang on the gap, and the coefficient above all on the assumption that electrons and holes have the same relaxation time. At 600 and 900 K they hold only for a perfect crystal, since a real one's defects can outnumber so few carriers. At 300 K so few carriers cross the gap that they aren't given.", "The highest power factor is sought among the dopings of 10¹⁷ to 10²¹ per cm³ that give the coefficient the carriers' own sign, and leave the Fermi level within 0.5 eV of the gap. At 300, 600 and 900 K its coefficient is under 100 μV/K in size, so the carriers' own conduction of heat would leave a poor thermoelectric.", "The remaining notes are on the crystal's structure and ground state.", "Learned potentials relaxed some other structures of this formula and put them higher, and DFT didn't calculate them, so one may still be lower.", "At its size, the gap in r²SCAN+rVV10 is typically 20 to 40% too narrow, by our tests, and can be under half the real one."]}, "run_times": {"this_property": ["r²SCAN single point (28 atoms, 12 k-points): 9 s on 4 vCPUs (AMD EPYC).", "r²SCAN single point (28 atoms, 48 k-points): 8 s on 16 vCPUs (AMD EPYC).", "r²SCAN single point with band energies (28 atoms, 12 k-points, bands at 31 k-points): 15 s on 16 vCPUs (AMD EPYC).", "r²SCAN single point with band energies (28 atoms, 12 k-points, bands at 4 k-points): 13 s on 4 vCPUs (AMD EPYC).", "r²SCAN+SOC single point with band energies, 4 runs (28 atoms, 12 k-points): from 22 s (bands at 4 k-points) to 2.4 min (bands at 58 k-points) on 16 vCPUs, summing to 4.8 min.", "Gaussian-process model of a hybrid's correction to the bands, 3 runs: 2 s each on 4 vCPUs (AMD EPYC), summing to 6 s.", "HSE06+SOC single point with band energies, 5 runs (28 atoms, 6 k-points, bands at 6 k-points, light settings): 2.8 to 5.3 min each on 32 vCPUs (Intel Xeon), summing to 17 min.", "r²SCAN+SOC single point with band energies, 5 runs (28 atoms, 12 k-points, bands at 65 k-points): 2.8 to 7.9 min each on 16 vCPUs (Intel Xeon), summing to 20 min.", "BoltzTraP2, band interpolation and Boltzmann transport, 3 runs (28 atoms, 21 bands): from 12 s to 13 s (both of those: 405 irreducible k-points) on 4 vCPUs (AMD EPYC), summing to 37 s.", "Together these used 16 vCPU-hours."]}}